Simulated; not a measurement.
{"formula": "BaPd4Ge", "space_group": "C2/m", "property": "Bader charges", "method": {"name": "r²SCAN, with Bader's analysis of the density", "program": "our DFT code", "known_error": "In our tests on over 100 crystals, our DFT code's and VASP's mean charges of an element differed by 0.01 e in the median, and by about 0.3 e at most, in perchlorates, where our DFT code's match a calculation with all the electrons."}, "notes": ["A Bader charge is not an oxidation state: in a salt it's usually smaller, and in an alloy it also counts how the atoms share the space.", "Our own script averages the atoms' charges, and gives any maximum of the density on a bond between two like atoms of a non-metal or metalloid to those atoms.", "Electrons between the atoms, as in an electride, count as an atom's unless the density has a maximum there."], "values": {"mean_charges_e": {"Ba": 1.29, "Pd": -0.4, "Ge": 0.33}, "mean_basin_volumes_Å3": {"Ba": 24.4, "Pd": 19.9, "Ge": 15.6}}, "structure": {"cell": {"a": 10.405, "b": 7.148, "c": 6.785, "beta": 108.78}, "sites": [["Ba", "4i", 0.1682, 0, 0.7833], ["Pd", "4g", 0, 0.2953, 0], ["Pd", "4i", 0.1818, 0, 0.2439], ["Pd", "8j", 0.1182, 0.3052, 0.4359], ["Ge", "4i", 0.4196, 0, 0.249]], "relaxed_in": "r²SCAN", "starting_structure": "a calculated one from the Alexandria database"}, "ground_state": {"method": "r²SCAN", "program": "our DFT code", "energy_above_hull_meV_per_atom": 78, "magnetic_order": "none"}, "run_times": {"this_property": ["Our DFT code, r²SCAN single point with Bader charges (12 atoms, 384 k-points): 36 s on 16 vCPUs (Intel Xeon)."]}}